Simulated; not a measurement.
{"material": "amorphous Ta₀.₈Nb₀.₂O₁.₅₂N₀.₆₅ on monolayer MoS₂", "family": "amorphous insulators on monolayer channels", "design": {"channel": "MoS2", "host": "Ta", "guest": "Nb", "share": 0.2, "nitrogen": 0.3}, "what": "one cell of amorphous Ta₀.₈Nb₀.₂O₁.₅₂N₀.₆₅", "formula": "Nb6Ta24N20O45", "method": "Quenched from the melt with the learned potential PET-MAD, which also gave the vibrations, and relaxed with its cell in r²SCAN (our DFT code). The gap with vibrations is from one snapshot, so its difference from the gap at rest is noisy. A gap is at Γ. It passes over one filled level for every 20 anions, and up to as many empty ones that are spread over fewer than ten atoms. The optical permittivity is from r²SCAN in VASP.", "check_against_measurements": {"summary": "This method failed its check, against 20 barriers for holes by photoemission on MoS₂ and WS₂ of one or more layers. A change of insulator was 1.31 eV off (root mean square), where 0.5 was allowed and predicting no change gives 1.28. The values were 1.0 eV off, and the worst, one each of TiO₂ and ZnO, 2.5 eV. Three changes of channel on silica were 0.95 eV off, against 0.57. Six conduction edges by internal photoemission were from 0.4 eV too low to 1.4 eV too high. These figures are from before hydrogen was tethered to the anions in the melt. The channel's gap, which the barrier for electrons subtracts, is unchecked, as are the density, the permittivity and the bonds.", "properties": {}}, "caveats": ["By our own rule, a cell is partly crystallised if its cations' strongest Bragg peak is over half a perfect crystal's. Glassy ones have 0.15 to 0.4 of it, and some lie between.", "The hybrid's gaps of these glasses can miss those of real films by about 2 eV either way. Silica's is 9.9 eV against a measured 8.9 (Afanas'ev and Stesmans, 2000)."], "quench_ps": 13.8, "partly_crystallised": false, "density_g_cm3": 6.977, "optical_permittivity_zz": 5.289, "gap_ev": {"r2scan": 2.778, "hse06": 3.58, "dielectric_dependent_pbe0": 3.866, "dielectric_dependent_pbe0_with_vibrations": 3.726}, "cations": {"Nb": {"anions_around": 5.5, "median_bond_angstrom": 1.982}, "Ta": {"anions_around": 5.583, "median_bond_angstrom": 1.998}}, "largest_force_left_ev_angstrom": 0.023, "structure_from_learned_potential": {"lattice_angstrom": [[11.217, 0.0, 0.0], [0.0, 11.217, 0.0], [0.0, 0.0, 11.217]], "sites_fractional": [["N", 0.1294, 0.8609, 0.291], ["Ta", 0.0996, 0.6816, 0.9186], ["O", 0.4806, 0.9613, 0.5961], ["O", 0.0448, 0.1083, 0.8809], ["Ta", 0.6244, 0.8939, 0.8501], ["Ta", 0.9825, 0.9859, 0.262], ["N", 0.0801, 0.009, 0.1134], ["N", 0.2489, 0.6603, 0.8437], ["O", 0.5342, 0.6995, 0.6228], ["O", 0.568, 0.0782, 0.1871], ["Ta", 0.8499, 0.3315, 0.9939], ["N", 0.4961, 0.0207, 0.8837], ["Ta", 0.3726, 0.9113, 0.9124], ["O", 0.4707, 0.3494, 0.5842], ["O", 0.2563, 0.9479, 0.485], ["Ta", 0.9185, 0.7851, 0.505], ["Ta", 0.07, 0.8958, 0.6969], ["N", 0.7299, 0.101, 0.4822], ["Ta", 0.573, 0.2551, 0.1385], ["N", 0.2747, 0.0431, 0.9756], ["O", 0.3953, 0.873, 0.0901], ["Nb", 0.3828, 0.6817, 0.7387], ["O", 0.1527, 0.2963, 0.6505], ["O", 0.7275, 0.8884, 0.9882], ["O", 0.9896, 0.2451, 0.0625], ["O", 0.3295, 0.0297, 0.2489], ["N", 0.6895, 0.5121, 0.7157], ["O", 0.0158, 0.6066, 0.0592], ["O", 0.0613, 0.8325, 0.8569], ["N", 0.1761, 0.7557, 0.0781], ["Nb", 0.1572, 0.4809, 0.4118], ["N", 0.8063, 0.9831, 0.22], ["N", 0.8804, 0.4088, 0.1554], ["O", 0.756, 0.5042, 0.3735], ["N", 0.2141, 0.3095, 0.3972], ["O", 0.3828, 0.8086, 0.3348], ["O", 0.2922, 0.9026, 0.7518], ["O", 0.9869, 0.5899, 0.8153], ["O", 0.1902, 0.6461, 0.3448], ["Ta", 0.6971, 0.0832, 0.3079], ["Ta", 0.0387, 0.3203, 0.2239], ["Nb", 0.2988, 0.3033, 0.5621], ["N", 0.9904, 0.3863, 0.3798], ["O", 0.9369, 0.8027, 0.1737], ["N", 0.9376, 0.331, 0.8344], ["Ta", 0.3077, 0.2022, 0.2988], ["O", 0.7108, 0.2426, 0.0199], ["Ta", 0.7904, 0.226, 0.5981], ["Ta", 0.1442, 0.1503, 0.0188], ["O", 0.4507, 0.2783, 0.2672], ["O", 0.9432, 0.669, 0.3776], ["O", 0.6787, 0.9811, 0.7169], ["O", 0.7903, 0.4756, 0.9272], ["O", 0.2312, 0.2613, 0.9097], ["O", 0.1332, 0.0492, 0.6646], ["Ta", 0.2357, 0.7865, 0.4504], ["Nb", 0.6483, 0.9573, 0.5493], ["O", 0.6106, 0.8253, 0.1999], ["N", 0.0902, 0.7909, 0.5619], ["O", 0.6704, 0.2611, 0.7043], ["Nb", 0.7479, 0.4981, 0.2078], ["O", 0.4489, 0.2227, 0.0393], ["O", 0.9345, 0.9253, 0.4165], ["O", 0.9124, 0.8877, 0.6634], ["O", 0.6088, 0.4264, 0.1467], ["Ta", 0.6914, 0.678, 0.6534], ["O", 0.1162, 0.482, 0.2257], ["N", 0.908, 0.1408, 0.6707], ["O", 0.062, 0.5359, 0.5367], ["O", 0.345, 0.1523, 0.476], ["N", 0.3477, 0.1712, 0.7073], ["O", 0.491, 0.3125, 0.8474], ["Ta", 0.471, 0.913, 0.2465], ["N", 0.7317, 0.8142, 0.5239], ["Ta", 0.38, 0.1824, 0.8801], ["N", 0.8601, 0.3868, 0.6013], ["Ta", 0.2144, 0.9109, 0.151], ["O", 0.7237, 0.7599, 0.7915], ["O", 0.7585, 0.6536, 0.1456], ["O", 0.5712, 0.9726, 0.3802], ["O", 0.3144, 0.7174, 0.5792], ["Ta", 0.7669, 0.8268, 0.1374], ["Ta", 0.0725, 0.6836, 0.1998], ["Ta", 0.9041, 0.4954, 0.4744], ["Ta", 0.5525, 0.3976, 0.7195], ["N", 0.1933, 0.2377, 0.1702], ["Nb", 0.3292, 0.0253, 0.6216], ["O", 0.706, 0.2424, 0.2679], ["O", 0.2853, 0.4709, 0.5263], ["O", 0.4388, 0.5269, 0.752], ["O", 0.8601, 0.6309, 0.6002], ["Ta", 0.0392, 0.2068, 0.7468], ["O", 0.9922, 0.1507, 0.292], ["Ta", 0.8667, 0.4794, 0.7692], ["N", 0.4882, 0.784, 0.8488]]}, "structure_after_r2scan": {"lattice_angstrom": [[11.333, -0.171, -0.028], [-0.171, 11.045, 0.088], [-0.028, 0.088, 11.222]], "sites_fractional": [["N", 0.1284, 0.8625, 0.2922], ["Ta", 0.0998, 0.6815, 0.9207], ["O", 0.4774, 0.9637, 0.5973], ["O", 0.0507, 0.1156, 0.8751], ["Ta", 0.6182, 0.8937, 0.8513], ["Ta", 0.9809, 0.9824, 0.2596], ["N", 0.0823, 0.0123, 0.1148], ["N", 0.2518, 0.6692, 0.8472], ["O", 0.5338, 0.6955, 0.6245], ["O", 0.572, 0.0716, 0.1843], ["Ta", 0.8529, 0.3292, 0.9917], ["N", 0.4896, 0.0181, 0.8802], ["Ta", 0.363, 0.9039, 0.9092], ["O", 0.4721, 0.3591, 0.5766], ["O", 0.257, 0.9525, 0.4825], ["Ta", 0.9195, 0.7904, 0.5143], ["Ta", 0.0782, 0.8983, 0.7016], ["N", 0.7288, 0.0991, 0.4814], ["Ta", 0.5758, 0.2514, 0.1328], ["N", 0.2694, 0.0361, 0.9737], ["O", 0.3944, 0.8709, 0.0896], ["Nb", 0.3817, 0.6717, 0.738], ["O", 0.1528, 0.2989, 0.6451], ["O", 0.7173, 0.8843, 0.9929], ["O", 0.9993, 0.2525, 0.0543], ["O", 0.335, 0.0316, 0.2474], ["N", 0.6889, 0.5071, 0.7149], ["O", 0.011, 0.6084, 0.0582], ["O", 0.0628, 0.8346, 0.8648], ["N", 0.175, 0.7592, 0.0805], ["Nb", 0.1549, 0.4814, 0.4097], ["N", 0.8054, 0.98, 0.2228], ["N", 0.8794, 0.4023, 0.1537], ["O", 0.7551, 0.4963, 0.3763], ["N", 0.2222, 0.3183, 0.392], ["O", 0.3786, 0.8087, 0.3357], ["O", 0.2813, 0.9092, 0.7493], ["O", 0.9931, 0.5912, 0.8136], ["O", 0.1868, 0.6497, 0.3458], ["Ta", 0.6984, 0.0819, 0.3077], ["Ta", 0.0386, 0.3203, 0.2207], ["Nb", 0.3011, 0.3128, 0.5605], ["N", 0.9888, 0.3891, 0.3777], ["O", 0.9354, 0.8045, 0.1754], ["N", 0.938, 0.3323, 0.8301], ["Ta", 0.3112, 0.2051, 0.297], ["O", 0.7128, 0.236, 0.0193], ["Ta", 0.788, 0.2227, 0.6002], ["Ta", 0.1492, 0.1566, 0.014], ["O", 0.4566, 0.2759, 0.2649], ["O", 0.9361, 0.6721, 0.3881], ["O", 0.6759, 0.9811, 0.716], ["O", 0.7961, 0.4736, 0.9236], ["O", 0.2464, 0.2654, 0.914], ["O", 0.1309, 0.0552, 0.658], ["Ta", 0.2317, 0.7884, 0.4548], ["Nb", 0.6437, 0.955, 0.5497], ["O", 0.6098, 0.8155, 0.2083], ["N", 0.092, 0.7922, 0.566], ["O", 0.664, 0.2548, 0.7001], ["Nb", 0.748, 0.4871, 0.2115], ["O", 0.4462, 0.2125, 0.0438], ["O", 0.942, 0.93, 0.421], ["O", 0.9198, 0.8842, 0.671], ["O", 0.6088, 0.4251, 0.1393], ["Ta", 0.6894, 0.6778, 0.6535], ["O", 0.1163, 0.4853, 0.2223], ["N", 0.9029, 0.1327, 0.6694], ["O", 0.0626, 0.5366, 0.5358], ["O", 0.3429, 0.1585, 0.4757], ["N", 0.3524, 0.1791, 0.706], ["O", 0.5042, 0.309, 0.8559], ["Ta", 0.4722, 0.9079, 0.2429], ["N", 0.7346, 0.8144, 0.5287], ["Ta", 0.3876, 0.1802, 0.8794], ["N", 0.862, 0.3848, 0.6025], ["Ta", 0.2152, 0.918, 0.154], ["O", 0.7148, 0.7587, 0.793], ["O", 0.7607, 0.6462, 0.1514], ["O", 0.5712, 0.9703, 0.38], ["O", 0.314, 0.7191, 0.5813], ["Ta", 0.7623, 0.8224, 0.1414], ["Ta", 0.0712, 0.6857, 0.1981], ["Ta", 0.9061, 0.4977, 0.4733], ["Ta", 0.5534, 0.3931, 0.7179], ["N", 0.1942, 0.2399, 0.1703], ["Nb", 0.331, 0.032, 0.6182], ["O", 0.7046, 0.245, 0.2675], ["O", 0.281, 0.4804, 0.5311], ["O", 0.4339, 0.516, 0.7561], ["O", 0.8603, 0.6275, 0.6096], ["Ta", 0.0332, 0.2117, 0.7386], ["O", 0.989, 0.152, 0.287], ["Ta", 0.8677, 0.4827, 0.7642], ["N", 0.4825, 0.7829, 0.845]]}, "run_times": ["r²SCAN and HSE06 on the channel in our DFT code, 2 runs (3 to 12 atoms): 8 to 30 s each on 16 vCPUs (AMD EPYC, Intel Xeon).", "melt, quench and vibrations of the glass with PET-MAD, 6 runs (95 atoms): 1,629 to 1,989 s each on 4 vCPUs (AMD EPYC).", "r²SCAN relaxation of the glass in our DFT code, 6 runs (95 atoms): 158 to 408 s each on 16 vCPUs (AMD EPYC, Intel Xeon).", "levels of the glass in our DFT code, once with HSE06 and twice with dielectric-dependent PBE0, 6 runs (95 atoms): 181 to 330 s each on 16 vCPUs (AMD EPYC, Intel Xeon).", "melt and quench of the film with PET-MAD, 16 runs (123 atoms): 749 to 2,502 s each on 4 vCPUs (AMD EPYC, Intel Xeon).", "relaxation of the sheet on the film with PET-MAD and D3, 16 runs (159 atoms): 162 to 1,075 s each on 4 vCPUs (AMD EPYC, Intel Xeon).", "r²SCAN+rVV10 relaxation of the stack in our DFT code, 16 runs (159 atoms): 79 to 148 s each on 16 vCPUs (AMD EPYC, Intel Xeon)."]}